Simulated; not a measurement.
{"formula": "Ba3Pt2", "space_group": "P-3m1", "property": "electric field gradients and quadrupole couplings", "method": {"name": "r²SCAN", "program": "dft", "known_error": "These runs use's own PAW data, which differ from the ground state's."}, "notes": ["The gradients are for atoms at rest. Vzz is the tensor's principal value of largest size. A coupling is the size of eQVzz/h, for the isotope's tabulated quadrupole moment Q (Stone, IAEA, INDC(NDS)-0833, 2021). A site's number counts its element's sites in the structure's order.", "Spin–orbit coupling is left out, which can move the gradients at and beside Pt. In our tests it moved some heavy elements' by next to nothing, and Bi's in Bi₂Se₃ by over half.", "We haven't compared a gradient at Pt with measurement, so the known error doesn't cover it."], "caution": "Some of these results are doubtful; see the notes after them.", "values": {"sites": {"Ba1": {"Vzz_1e21_V_per_m2": 8.71, "asymmetry": 0.0, "isotope": "137Ba", "quadrupole_coupling_size_MHz": 49.7, "highest_NQR_line_MHz": 24.9}, "Ba2": {"Vzz_1e21_V_per_m2": -4.03, "asymmetry": 0.0, "isotope": "137Ba", "quadrupole_coupling_size_MHz": 23.0, "highest_NQR_line_MHz": 11.5}, "Pt": {"Vzz_1e21_V_per_m2": -6.81, "asymmetry": 0.0, "Vzz_axis": "along c (towards a neighbouring Ba)"}}}, "structure": {"cell": {"a": 5.29, "c": 6.952}, "sites": [["Ba", "1a", 0, 0, 0], ["Ba", "2d", "1/3", "2/3", 0.3295], ["Pt", "2d", "1/3", "2/3", 0.8085]], "relaxed_in": "r²SCAN", "starting_structure": "a calculated one from the Open Quantum Materials Database"}, "ground_state": {"method": "r²SCAN", "program": "dft", "energy_above_hull_meV_per_atom": 42, "magnetic_order": "none"}, "notes_on_the_results": {"notes": ["By Löwdin's projections in the DFT code, Pt's d orbitals hold 9.21 electrons, and dxy + dx²−y² − (dxz + dyz)/2 − dz² is −0.02, with z along the axis of Vzz. These counts move charge from anions to cations, so they compare only between sites with like neighbours, and to about 0.03 electron. A positive imbalance makes Vzz more positive, but uneven p orbitals, which aren't counted, often outweigh it.", "The gradient at Pt is what is left of large parts that cancel.", "At Ba1 and Ba2, a coarser mesh of k-points may change the gradient by up to a quarter, or by 0.04 × 10²¹ V/m² where it is small.", "The remaining notes are on the crystal's structure and ground state.", "Another structure of this formula, one built by analogy with a form of Sr₃Pt₂, in space group R-3, lies 22 meV per atom below the crystal."]}, "run_times": {"this_property": ["r²SCAN single point with electric field gradients (5 atoms, 2,916 k-points): 44 s on 4 vCPUs (Intel Xeon).", "r²SCAN single point with electric field gradients on a coarser k-mesh as a check (5 atoms, 1,152 k-points): 43 s on 4 vCPUs (Intel Xeon).", "r²SCAN single point (5 atoms, 700 k-points): 24 s on 4 vCPUs (Intel Xeon).", "Together these used 7.4 vCPU-minutes."]}}